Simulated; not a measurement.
{"formula": "Sr2MnCrO6", "space_group": "P4/mmm", "property": "magnetocrystalline anisotropy and orbital moments", "method": {"name": "r²SCAN with spin–orbit coupling, by second variation with a local stand-in for r²SCAN's exchange–correlation kernel in the spins' response", "program": "dft", "known_error": "On 20 ferromagnetic metals in our tests, given their measured structures and orders, it had the measured easy direction for 15 and the anisotropy constant within a factor of two for 10, but another order can reverse its sign."}, "notes": ["The finest k-mesh has 3,456 points, with 71 empty bands and a smearing of 0.1 eV.", "An element's sites are numbered as they come in the structure.", "The remaining notes are on the crystal's structure and ground state.", "r²SCAN+U can choose the wrong magnetic order, or give one to a crystal that really has none."], "caution": "The crystal's structure or ground state is in some doubt; see the notes after the results.", "values": {"anisotropy_constant_MJ_per_m3": null}, "structure": {"cell": {"a": 5.4, "c": 3.788}, "sites": [["Sr", "2e", 0, 0.5, 0.5], ["Mn", "1a", 0, 0, 0], ["Cr", "1c", 0.5, 0.5, 0], ["O", "1b", 0, 0, 0.5], ["O", "1d", 0.5, 0.5, 0.5], ["O", "4j", 0.248, 0.248, 0]], "relaxed_in": "r²SCAN+U (U = 1.7 eV on Mn and 1 eV on Cr)", "starting_structure": "a calculated one from the Materials Project"}, "ground_state": {"method": "r²SCAN+U", "program": "dft", "energy_above_hull_meV_per_atom": 39, "magnetic_order": "ferrimagnetic"}, "notes_on_the_results": {"notes": ["None of the figures below is given as a value, since it is an oxide or a halide that comes out as a metal, which is often false and then spoils the anisotropy.", "Spin–orbit coupling is added to the collinear state by second variation. In r²SCAN the spin moments within atomic spheres are Mn 2.36, Cr −1.66, O1 0.09, O2 0.09 μB. This calculation leaves out the U, so its moments and gap differ from the ground state's. The net spin moment gives μ₀M = 0.11 T. The magnetic atoms are taken to be those of Mn and Cr.", "The spins come out lying in the plane at right angles to c. Along c they cost 0.0269 meV per magnetic atom more, so K = −0.078 MJ/m³, to within about 0.016 from the k-points and their smearing.", "Orbital moments within atomic spheres, in second variation, with the spins along c and then along a, and positive where parallel to the atom's spin: Mn −0.016 and −0.017; Cr −0.032 and −0.037; O1 0.000 and 0.003; O2 0.004 and 0.000 μB.", "In the calculated order, spins are parallel out to 3.79 Å, and opposed in all of the Cr–Mn pairs at 3.82 Å and in all at 5.38 Å. The real crystal's pattern can be another.", "The remaining notes are on the crystal's structure and ground state.", "The Cr ions lie on a symmetry axis and, by a rough count from the net moment, may have their d level partly filled, and no run started from a Jahn–Teller distortion that alternates from ion to ion. So r²SCAN+U could have missed a gap that needs such a distortion, or an order of the orbitals or charges.", "The crystal comes out as a metal with its U, which suits insulators: a U favours moments, and an order of charges or orbitals that would open a gap can be missed."]}, "run_times": {"this_property": ["r²SCAN single point with force-theorem magnetic anisotropy (10 atoms, 432 k-points, spin-polarised): 39 s on 4 vCPUs (AMD EPYC).", "r²SCAN single point with force-theorem magnetic anisotropy (10 atoms, 432 k-points, 3,456-point k-mesh for the non-self-consistent bands, spin-polarised): 56 s on 16 vCPUs (Intel Xeon).", "pymatgen, Ewald sums of magnetic dipoles: 1 s on 4 vCPUs (Intel Xeon).", "Together these used 18 vCPU-minutes."]}}